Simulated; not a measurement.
{"formula": "KSbF4", "space_group": "Pmmn", "property": "electronic permittivity and Born charges", "method": {"name": "HSE06 perturbation theory, with the ions held, on the structure from r²SCAN", "program": "dft", "known_error": "In our tests of HSE06 on 19 crystals without moments, the electronic permittivity was typically 2% from the measured one, and at worst 35% too low."}, "notes": ["The indices and the reflectance, at normal incidence, hold well below the gap and above the vibrations, and the polarisability is by Clausius and Mossotti's relation. A single permittivity is a mean over directions, and the single index and the reflectance follow from the mean electronic permittivity. The principal indices are listed lowest first, and the birefringence is their spread.", "Tensors have x along a and y in the plane of a and b, and a Born tensor is that of the atom at its site's listed position, with a row for each direction of the field. An element's sites are numbered in the structure's order.", "The structure's stability wasn't tested in HSE06.", "The values leave out spin–orbit coupling.", "The remaining notes are on the crystal's structure and ground state.", "The gap of a halide in r²SCAN is typically 25 to 35% too narrow, by our tests."], "values": {"electronic_permittivity": 2.31, "refractive_index": 1.52, "principal_refractive_indices": [1.515, 1.517, 1.528], "birefringence": 0.013, "reflectance_below_the_gap": 0.043, "electronic_polarisability_Å3_per_formula_unit": 7.68, "electronic_permittivity_tensor": [[2.33, 0, 0], [0, 2.3, 0], [0, 0, 2.3]], "born_charges_e": [{"site": "K1", "mean": 1.23, "tensor": [[1.24, -0.2, 0], [-0.21, 1.27, 0], [0.05, 0.09, 1.17]]}, {"site": "K2", "mean": 1.26, "tensor": [[1.34, 0, 0], [0, 1.27, -0.03], [0, -0.04, 1.17]]}, {"site": "Sb1", "mean": 3.58, "tensor": [[3.95, 0, 0], [0, 3.44, 0.46], [0, 0.49, 3.35]]}, {"site": "Sb2", "mean": 3.61, "tensor": [[3.61, 0, 0.5], [0, 3.82, 0], [0.52, 0, 3.38]]}, {"site": "F1", "mean": -1.1, "tensor": [[-0.7, 0, 0], [0, -0.88, 0.27], [0, 0.41, -1.74]]}, {"site": "F2", "mean": -1.13, "tensor": [[-1.0, 0, -0.3], [0, -0.63, 0], [-0.41, 0, -1.76]]}, {"site": "F3", "mean": -1.4, "tensor": [[-1.56, 0.79, 0.87], [0.83, -1.38, -0.72], [0.76, -0.61, -1.26]]}, {"site": "F4", "mean": -1.16, "tensor": [[-1.43, 0.77, 0.05], [0.69, -1.31, -0.03], [0.19, -0.2, -0.74]]}, {"site": "F5", "mean": -1.16, "tensor": [[-1.23, -0.7, -0.09], [-0.63, -1.47, -0.13], [-0.25, -0.28, -0.79]]}]}, "structure": {"origin_choice": 2, "cell": {"a": 11.538, "b": 16.164, "c": 4.542}, "sites": [["K", "4c", 0, 0, 0], ["K", "4e", 0.25, 0.1332, 0.3908], ["Sb", "4e", 0.25, 0.5958, 0.5718], ["Sb", "4f", 0.4998, 0.25, 0.9452], ["F", "4e", 0.25, 0.5398, 0.9524], ["F", "4f", 0.0787, 0.25, 0.3297], ["F", "8g", 0.0959, 0.651, 0.8104], ["F", "8g", 0.117, 0.1587, 0.8793], ["F", "8g", 0.1319, 0.5082, 0.482]], "relaxed_in": "r²SCAN", "starting_structure": "a measured one from the Crystallography Open Database"}, "ground_state": {"method": "r²SCAN", "program": "dft", "energy_above_hull_meV_per_atom": 0, "magnetic_order": "none"}, "run_times": {"this_property": ["HSE06 single point (48 atoms, 4 k-points): 28 s on 16 vCPUs (Intel Xeon).", "HSE06 DFPT permittivity and Born charges with their ground state (48 atoms, 4 k-points, further k-points of its own for the field's response): 2.8 min on 32 vCPUs (Intel Xeon).", "Together these used 98 vCPU-minutes."]}}